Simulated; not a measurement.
{"formula": "Pd2CuP", "space_group": "Pnma", "property": "Bader charges", "method": {"name": "r²SCAN, with Bader's analysis of the density", "program": "our DFT code", "known_error": "In our tests on over 100 crystals, our DFT code's and VASP's mean charges of an element differed by 0.01 e in the median, and by about 0.3 e at most, in perchlorates, where our DFT code's match a calculation with all the electrons."}, "notes": ["A Bader charge is not an oxidation state: in a salt it's usually smaller, and in an alloy it also counts how the atoms share the space.", "Our own script averages the atoms' charges, and gives any maximum of the density on a bond between two like atoms of a non-metal or metalloid to those atoms.", "Electrons between the atoms, as in an electride, count as an atom's unless the density has a maximum there."], "values": {"mean_charges_e": {"Pd": -0.08, "Cu": 0.34, "P": -0.18}, "mean_basin_volumes_Å3": {"Pd": 15.6, "Cu": 11.7, "P": 13.1}}, "structure": {"cell": {"a": 6.05, "b": 7.184, "c": 5.154}, "sites": [["Pd", "8d", 0.1633, 0.0557, 0.1803], ["Cu", "4c", 0.001, 0.25, 0.591], ["P", "4c", 0.3726, 0.25, 0.4835]], "relaxed_in": "r²SCAN", "starting_structure": "a calculated one from the Alexandria database"}, "ground_state": {"method": "r²SCAN", "program": "our DFT code", "energy_above_hull_meV_per_atom": 28, "magnetic_order": "none"}, "run_times": {"this_property": ["Our DFT code, r²SCAN single point with Bader charges (16 atoms, 420 k-points): 39 s on 16 vCPUs (Intel Xeon)."]}}